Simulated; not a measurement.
{"formula": "ThSe2", "space_group": "Pnma", "property": "phonon spectrum", "method": {"name": "harmonic phonons by finite displacements in r²SCAN+rVV10", "program": "The DFT code for the forces and phonopy 4.13 for the interpolation, with our own scripts for the force constants and sums", "known_error": "In our tests of r²SCAN on insulators without moments, the highest optical frequency at Γ, without any longitudinal shift, was typically 1.3% from the measured one (91 crystals) and the entropy at 298 K 1.2% (62), with nine in ten within about 6 and 4%, but one soft polar mode was 30% too low."}, "notes": ["The force constants are from frozen waves at 8 distinct wavevectors, on a superlattice that is at least 8 Å across.", "The LO–TO splitting is from Born charges and ε∞ found by perturbation theory with r²SCAN.", "The optical frequencies at Γ are without the shift of the longitudinal modes.", "On a superlattice under 10 Å across the displacements may be off by 5% or more, since it has few of the long waves on which they rest.", "The sums over the modes are given whether or not the crystal survives to each temperature, and leave out anharmonicity and thermal expansion.", "An instability between the calculated wavevectors could be missed, as could a weak one to a uniform strain.", "The Debye temperature is that of a Debye spectrum with the same mean frequency, and can lie far from the usual one, which rests on the sound waves.", "The dispersion's lines are in the reciprocal axes of the conventional cell, and run from Γ up to the wave that doubles the primitive cell. A point with * is interpolated, which is least sure for the lowest branches, and can make a real mode imaginary. At ζ = 0 the longitudinal modes have their shift for that direction. On a superlattice under 10 Å across, a low mode with * can be off by half or more, as one was in our test of HfVGe.", "Wavevectors q are in the reciprocal axes of the conventional cell.", "The vibrations are calculated without spin–orbit coupling, which can shift them with such heavy atoms.", "The remaining notes are on the crystal's structure and ground state.", "With spin–orbit coupling a gap in r²SCAN+rVV10 is usually too narrow, so it needn't be nearer the real one than the gap without."], "caution": "The crystal's structure or ground state is in some doubt; see the notes after the results.", "structure": {"cell": {"a": 7.599, "b": 4.428, "c": 9.077}, "sites": [["Th", "4c", 0.2518, 0.25, 0.1213], ["Se", "4c", 0.0289, 0.25, 0.8357], ["Se", "4c", 0.1405, 0.25, 0.4298]], "relaxed_in": "r²SCAN+rVV10", "starting_structure": "a measured one from the Crystallography Open Database"}, "values": {"has_imaginary_modes": false, "highest_frequency_cm-1": 231, "optical_frequencies_at_gamma_cm-1": [41, 56, 57, 59, 62, 77, 81, 100, 105, 108, 117, 119, 120, 127, 127, 129, 129, 130, 135, 141, 152, 154, 161, 162, 166, 177, 177, 180, 181, 191, 195, 202, 204], "highest_longitudinal_frequency_at_gamma_cm-1": 231, "frequencies_at_zone_boundary_cm-1": {"q = (0, 0, 1/2)": [28, 28, 37, 37, 57, 57, 66, 66, 77, 77, 108, 108, 109, 109, 118, 118, 121, 121, 128, 128, 132, 132, 156, 156, 158, 158, 165, 165, 173, 173, 180, 180, 197, 197, 222, 222], "q = (1/2, 0, 0)": [39, 39, 44, 44, 52, 52, 64, 64, 81, 81, 98, 98, 107, 107, 117, 117, 119, 119, 129, 129, 142, 142, 156, 156, 161, 161, 171, 171, 180, 180, 191, 191, 194, 194, 202, 202], "q = (0, 1/2, 1/2)": [45, 45, 59, 59, 69, 69, 73, 73, 92, 92, 94, 94, 101, 101, 115, 115, 119, 119, 135, 135, 137, 137, 142, 142, 152, 152, 166, 166, 183, 183, 192, 192, 193, 193, 196, 196], "q = (1/2, 1/2, 1/2)": [45, 45, 45, 45, 69, 69, 69, 69, 99, 99, 99, 99, 111, 111, 111, 111, 126, 126, 126, 126, 133, 133, 133, 133, 162, 162, 162, 162, 185, 185, 185, 185, 197, 197, 197, 197], "q = (1/2, 0, 1/2)": [46, 46, 49, 49, 58, 58, 58, 58, 91, 91, 93, 93, 109, 109, 117, 117, 117, 117, 123, 123, 137, 137, 151, 151, 161, 161, 168, 168, 180, 180, 180, 180, 207, 207, 208, 208], "q = (1/2, 1/2, 0)": [46, 46, 46, 46, 70, 70, 70, 70, 102, 102, 102, 102, 111, 111, 111, 111, 119, 119, 119, 119, 137, 137, 137, 137, 162, 162, 162, 162, 182, 182, 182, 182, 198, 198, 198, 198], "q = (0, 1/2, 0)": [46, 46, 60, 60, 62, 62, 66, 66, 95, 95, 101, 101, 112, 112, 116, 116, 122, 122, 126, 126, 127, 127, 141, 141, 157, 157, 163, 163, 183, 183, 191, 191, 193, 193, 197, 197]}, "dispersion_cm-1": {"(ζ, 0, 0)": {"ζ = 0": [0, 0, 0, 41, 56, 57, 59, 62, 81, 91, 100, 105, 108, 117, 119, 120, 127, 127, 129, 130, 131, 141, 152, 154, 156, 162, 166, 177, 177, 180, 181, 189, 191, 195, 202, 210], "ζ = 1/4*": [21, 25, 44, 44, 51, 54, 57, 63, 72, 94, 95, 106, 108, 114, 117, 118, 121, 123, 126, 135, 137, 138, 153, 157, 157, 162, 166, 176, 180, 180, 185, 190, 192, 196, 200, 207], "ζ = 1/2": [39, 39, 44, 44, 52, 52, 64, 64, 81, 81, 98, 98, 107, 107, 117, 117, 119, 119, 129, 129, 142, 142, 156, 156, 161, 161, 171, 171, 180, 180, 191, 191, 194, 194, 202, 202]}, "(0, ζ, 0)": {"ζ = 0": [0, 0, 0, 41, 56, 57, 59, 62, 77, 81, 100, 108, 117, 119, 120, 127, 127, 129, 129, 130, 135, 141, 144, 152, 154, 161, 166, 177, 177, 180, 181, 191, 195, 201, 202, 204], "ζ = 1/4*": [30, 38, 49, 51, 60, 72, 75, 75, 77, 86, 91, 109, 110, 111, 113, 119, 122, 127, 127, 130, 135, 138, 139, 141, 156, 159, 166, 170, 177, 185, 190, 193, 195, 197, 197, 199], "ζ = 1/2": [46, 46, 60, 60, 62, 62, 66, 66, 95, 95, 101, 101, 112, 112, 116, 116, 122, 122, 126, 126, 127, 127, 141, 141, 157, 157, 163, 163, 183, 183, 191, 191, 193, 193, 197, 197]}, "(0, 0, ζ)": {"ζ = 0": [0, 0, 0, 41, 56, 57, 59, 67, 77, 81, 100, 105, 108, 117, 119, 127, 127, 128, 129, 129, 130, 135, 152, 154, 159, 161, 162, 166, 177, 178, 180, 181, 191, 202, 204, 231], "ζ = 1/4*": [15, 18, 37, 37, 53, 57, 58, 64, 75, 93, 95, 106, 109, 118, 118, 121, 125, 126, 127, 130, 131, 131, 154, 155, 158, 161, 162, 168, 171, 178, 180, 181, 194, 198, 213, 229], "ζ = 1/2": [28, 28, 37, 37, 57, 57, 66, 66, 77, 77, 108, 108, 109, 109, 118, 118, 121, 121, 128, 128, 132, 132, 156, 156, 158, 158, 165, 165, 173, 173, 180, 180, 197, 197, 222, 222]}}, "density_of_states": {"bin_width_cm-1": 20, "percent_of_modes": [0, 2, 11, 10, 8, 16, 16, 8, 10, 16, 3, 0]}, "mean_frequency_cm-1": 125, "mean_frequency_by_element_cm-1": {"Th": 90, "Se": 142}, "debye_temperature_of_the_mean_frequency_K": 240, "widest_gap_cm-1": 0, "zero_point_energy_meV_per_atom": 23.3, "vibrational_free_energy_meV_per_atom": {"50 K": 22, "100 K": 16, "200 K": -9, "298 K": -45, "600 K": -202, "1000 K": -469}, "vibrational_entropy_J_per_K_mol_atoms": {"50 K": 5.9, "100 K": 16.2, "200 K": 31.0, "298 K": 40.4, "600 K": 57.6, "1000 K": 70.2}, "isochoric_heat_capacity_J_per_K_mol_atoms": {"50 K": 10.5, "100 K": 18.9, "200 K": 23.1, "298 K": 24.1, "600 K": 24.7, "1000 K": 24.9}, "isochoric_specific_heat_at_298_K_J_per_g_K": 0.185, "mean_on_site_force_constant_N_per_m": {"Th": 138, "Se": 103}, "rms_displacement_along_one_axis_at_298_K_Å": {"Th": 0.088, "Se": 0.091}, "rms_displacement_along_one_axis_at_0_K_Å": {"Th": 0.032, "Se": 0.042}, "rms_displacement_by_axis_at_298_K_Å": {"Th": {"a": 0.086, "b": 0.087, "c": 0.09}, "Se": {"a": 0.088, "b": 0.096, "c": 0.088}}}, "ground_state": {"method": "r²SCAN+rVV10", "program": "dft", "energy_above_hull_meV_per_atom": 0, "magnetic_order": "none"}, "notes_on_the_results": {"notes": ["The zone's boundary is listed only where a wave doubles the cell. The softest mode there has 66% of its kinetic energy on Th and 34% on Se, and moves the atoms mostly along b. Th moves furthest.", "The spectrum has no gap wider than 6 cm⁻¹.", "The remaining notes are on the crystal's structure and ground state.", "At its size, the gap in r²SCAN+rVV10 is typically 20 to 40% too narrow, by our tests, and can be under half the real one."]}, "run_times": {"this_property": ["r²SCAN+rVV10 single point, 51 runs: from 12 s (12 atoms, 192 k-points) to 1.8 min (24 atoms, 96 k-points) on 16 vCPUs (AMD EPYC), summing to 51 min.", "r²SCAN DFPT permittivity and Born charges with their ground state (12 atoms, 72 k-points, further k-points of its own for the field's response): 5.6 min on 4 vCPUs (Intel Xeon 6975P-C).", "phonopy, phonon spectrum and thermal properties from given force constants (12 atoms): 2 s on 4 vCPUs (AMD EPYC).", "phonopy, phonon density of states from given force constants (12 atoms): 2 s on 4 vCPUs (AMD EPYC).", "phonopy, phonon dispersion from given force constants (12 atoms): 2 s on 4 vCPUs (AMD EPYC).", "Together these used 14 vCPU-hours."]}}